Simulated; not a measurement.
{"formula": "CdIn2GeAs4", "space_group": "I-42m", "property": "point defect", "of": {"defect": "Ge on In's site"}, "method": {"name": "r²SCAN+rVV10 supercell at one k-point, searched from several starting structures in PBEsol, corrected for its size, and set against HSE06's band edges", "program": "VASP 6.6.1, with our DFT code for the band edges and the permittivity, and pydefect 0.10.1 for the correction", "known_error": "This sort of defect wasn't checked systematically, but donors' levels deeper than 0.1 eV were 0.4 eV from measured ones on average, and anion vacancies' 0.6 eV; formation energies were 0.5 eV off for Schottky and Frenkel pairs, nearly all in halides, and a like calculation of neutral oxygen vacancies was 0.8 eV off."}, "notes": ["Charges from +1 to −1 were calculated, in a supercell of 48 atoms whose images lie 11.2 Å apart. There, at one mean-value k-point, away from Γ, VASP relaxed eight defect structures with PBEsol, and then, with r²SCAN+rVV10, the best at each charge that the defect held. A relaxation stops, often at its first step in the second functional, once it is predicted to gain under 4 meV more in the first or 8 meV in the second, and that gain is counted. One that runs out of steps may have up to 50 meV left. The size correction (after Kumagai and Oba) uses a static permittivity of 15.4 to 15.5 by axis, from our DFT code's perturbation theory with r²SCAN. That functional gives this crystal a direct gap of only 0.16 eV, so the permittivity is a rough one, from a coarse k-mesh that avoids the points of high symmetry."], "caution": "Some of these results are doubtful; see the notes after them.", "values": {"host_band_gap_eV": 0.47, "stable_charges": [1, 0], "transition_levels": [{"charges": "+1/0", "above_valence_band_eV": 0.46, "below_conduction_band_eV": 0.0, "kind": "shallow donor"}], "formation_energy_with_fermi_level_at_valence_band_top_eV": {"+1": -0.15, "0": 0.31}, "formation_energy_with_fermi_level_in_mid_gap_eV": 0.08, "growth_for_these_energies": {"favours_the_defect": "most", "chemical_potentials_from_elements_at_0_K_eV": {"Ge": 0.0, "In": -0.61}, "in_equilibrium_with": ["the phases into which the crystal would decompose, in its place", "solid CdGeAs₂ from the Materials Project", "solid GeAs from the Materials Project"]}, "opposite_growth": {"chemical_potentials_from_elements_at_0_K_eV": {"Ge": -0.12, "In": -0.6}, "in_equilibrium_with": ["the phases into which the crystal would decompose, in its place", "solid InAs from the Materials Project", "solid CdAs from the Materials Project"], "adds_to_formation_energy_eV": 0.13}}, "structure": {"cell": {"a": 6.024, "c": 11.69}, "sites": [["Cd", "2a", 0, 0, 0], ["In", "4d", 0, 0.5, 0.25], ["Ge", "2b", 0, 0, 0.5], ["As", "8i", 0.235, 0.235, 0.3811]], "relaxed_in": "r²SCAN+rVV10", "starting_structure": "a calculated one from the Alexandria database"}, "ground_state": {"method": "r²SCAN+rVV10", "program": "our DFT code", "energy_above_hull_meV_per_atom": 6, "magnetic_order": "none"}, "notes_on_the_results": {"notes": ["Aligned by the mean electrostatic potential, HSE06's valence-band top lies 0.14 eV below r²SCAN+rVV10's, and its conduction-band bottom 0.18 eV above r²SCAN+rVV10's, whose gap is 0.14 eV with the supercell's settings. Unless it is said below, a deep level stays put while those edges move, so its depth changes by that edge's shift.", "The level (+1/0) is shallow: no deeper state of its electron was found by a search that began in PBEsol, and a hydrogen-like model with a calculated band mass of 0.051 free-electron masses binds it by under 0.01 eV.", "At a charge of +1, it has 4 As at 2.48 Å, where In had 4 As at 2.63 Å.", "These energies put the crystal 6 meV per atom above its competing phases of other formulas, which is within the functional's error, so it is taken as level with them, which narrows the chemical potentials' range or fixes them.", "With the Fermi level at the valence-band top, the formation energy is 2.35 eV at a charge of −1. By these runs that charge is never stable, and in a larger cell the defect may not keep it.", "With the Fermi level less than 0.15 eV above the valence-band top its energy is below zero, so it would form until it had pushed the Fermi level back.", "With so narrow a gap in r²SCAN the bands are far from parabolic, so the band mass is rough, and so is a shallow level's depth. Only the nearest neighbours are listed, so longer bonds may be left out.", "The remaining notes are on the crystal's structure and ground state.", "In r²SCAN+rVV10, a gap as narrow as this crystal's is often half the real one, or less."]}, "run_times": {"this_property": ["Our DFT code, r²SCAN single point, 2 runs (8 atoms): 11 s (75 k-points) and 14 s (200 k-points) on 4 vCPUs (AMD EPYC).", "Our DFT code, r²SCAN single point with band energies, 5 runs (8 atoms, 5×5×5 k-mesh): from 8 s (bands at 4 k-points) to 22 s (bands at 70 k-points) on 4 vCPUs (AMD EPYC), summing to 64 s.", "Our DFT code, HSE06 single point (8 atoms, 75 k-points): 41 s on 16 vCPUs (AMD EPYC).", "Our DFT code, HSE06 single point with band energies (8 atoms, 75 k-points, bands at 3 k-points): 69 s on 16 vCPUs (AMD EPYC).", "Our DFT code, r²SCAN DFPT permittivity and Born charges with their ground state (8 atoms, 75 k-points): 11 min on 4 vCPUs (AMD EPYC).", "Our DFT code, r²SCAN DFPT Γ-point phonons with their ground state (8 atoms, 75 k-points): 10 min on 16 vCPUs (AMD EPYC).", "pydefect, finite-size charge corrections, 8 runs: 2 to 4 s each on 4 vCPUs, summing to 19 s.", "Its runs, timed or not, include those on the perfect crystal, and any on an element, but not those behind its hull of competing phases."]}}